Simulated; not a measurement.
{"formula": "CuIn2AsS2", "space_group": "I-4m2", "property": "electric field gradients and quadrupole couplings", "method": {"name": "r²SCAN", "program": "dft", "known_error": "In our tests on 74 crystals, 83 quadrupole couplings of various elements lay typically 10% from the measured ones, and within 25% four times in five, though small ones can be far off."}, "notes": ["The gradients are for atoms at rest. Vzz is the tensor's principal value of largest size. A coupling is the size of eQVzz/h, for the isotope's tabulated quadrupole moment Q (Stone, IAEA, INDC(NDS)-0833, 2021).", "Spin–orbit coupling is left out, which can move the gradients at and beside In. In our tests it moved some heavy elements' by next to nothing, and Bi's in Bi₂Se₃ by over half.", "The remaining notes are on the crystal's structure and ground state.", "r²SCAN puts Cu's and Ag's filled d levels too high, so such a compound's gap is typically 0.6 to 1.1 eV too narrow, and can close."], "caution": "Some of these results are doubtful; see the notes after them.", "structure": {"cell": {"a": 4.098, "c": 16.815}, "sites": [["Cu", "2a", 0, 0, 0], ["In", "4e", 0, 0, 0.345], ["As", "2c", 0, 0.5, 0.25], ["S", "4f", 0, 0.5, 0.5676]], "relaxed_in": "r²SCAN", "starting_structure": "a calculated one, made by putting other elements into a structure from the Materials Project or the Crystallography Open Database and relaxing it with the learned potential PET-OMat"}, "values": {"sites": {"Cu": {"Vzz_1e21_V_per_m2": 1.01, "asymmetry": 0.0, "Vzz_axis": "along c", "isotope": "63Cu", "quadrupole_coupling_size_MHz": 5.39, "highest_NQR_line_MHz": 2.69}, "In": {"Vzz_1e21_V_per_m2": 3.13, "asymmetry": 0.94, "isotope": "115In", "quadrupole_coupling_size_MHz": 58.5, "highest_NQR_line_MHz": 9.01}, "As": {"Vzz_1e21_V_per_m2": 4.63, "asymmetry": 0.0, "isotope": "75As", "quadrupole_coupling_size_MHz": 34.9, "highest_NQR_line_MHz": 17.4}, "S": {"Vzz_1e21_V_per_m2": 6.31, "asymmetry": 0.82, "isotope": "33S", "quadrupole_coupling_size_MHz": 10.6, "highest_NQR_line_MHz": 5.86}}}, "ground_state": {"method": "r²SCAN", "program": "dft", "energy_above_hull_meV_per_atom": 34, "magnetic_order": "none"}, "notes_on_the_results": {"notes": ["By Löwdin's projections, Cu's d orbitals hold 9.81 electrons, and dxy + dx²−y² − (dxz + dyz)/2 − dz² is −0.04, with z along the axis of Vzz. These counts move charge from anions to cations, so they compare only between sites with like neighbours, and to about 0.03 electron. A positive imbalance makes Vzz more positive, but uneven p orbitals, which aren't counted, often outweigh it.", "At In, As and S, a coarser mesh of k-points may change the gradient by up to a quarter, or by 0.04 × 10²¹ V/m² where it is small.", "Where the asymmetry is near 1, Vzz's sign and axis say little."]}, "run_times": {"this_property": ["r²SCAN single point with electric field gradients (6 atoms, 3,087 k-points): 14 s on 16 vCPUs (AMD EPYC).", "r²SCAN single point with electric field gradients (6 atoms, 1,600 k-points): 30 s on 4 vCPUs (AMD EPYC).", "r²SCAN single point (6 atoms, 576 k-points): 18 s on 4 vCPUs (AMD EPYC).", "Together these used 6.9 vCPU-minutes."]}}